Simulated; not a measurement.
{"formula": "ScZr5In2", "space_group": "Pbam", "property": "relaxed structure and formation energy", "method": {"name": "r²SCAN", "program": "dft", "known_error": "On alloys and other crystals with few anions or none in our tests, it missed measured formation enthalpies by 0.05 eV per atom and volumes by 1.5% on average. Its competing phases and elements may have used any of our builds. Put on one zero, their energies agreed within 0.13 meV per atom in nine of ten, but about one magnetic run in fifty ended in another state."}, "notes": ["A learned potential took the relaxation's first steps, and DFT finished it. No distortion of lower symmetry was looked for, except any that an order of spins or orbitals brings, so the crystal may be unstable against one.", "The hull is built from a list of measured and predicted phases of these elements, in the same method. Most of those were relaxed by a learned potential and then loosely by DFT, which in a few left the potential's cell as it was.", "In our tests the cohesive energies of 22 transition metals missed by 0.4 eV per atom on average, and a compound carries its elements' errors in proportion.", "The states at the Fermi level are averaged over about 0.1 eV.", "A label such as Zr1 counts that element's sites, in the structure's order.", "The formation energy is relative to hcp Sc (ferromagnetic in r²SCAN, unlike the real metal; the moments lower that metal by about 40 meV per Sc atom), ω-Zr (lower in r²SCAN than its usual form) and tetragonal In.", "Our list of phases has no other structure of this formula, so none was compared."], "values": {"formation_energy_eV_per_atom": -0.295, "energy_above_hull_meV_per_atom": 18, "cohesive_energy_eV_per_atom": 4.95, "band_gap_eV": 0.0, "states_at_fermi_level_per_eV_per_atom": 0.95, "unenhanced_sommerfeld_coefficient_mJ_per_K2_per_mol_of_atoms": 2.24, "density_g_per_cm3": 6.8, "volume_Å3_per_atom": 22.31, "magnetic_order": "none", "dimensions_of_bonding": 3, "is_polar": false, "nearest_neighbours_Å": {"Sc–In": 3.12, "Zr–Zr": 3.14}, "neighbours": {"Sc": "4 In at 3.12 Å and 8 Zr (2 at 3.16, 2 at 3.17 and 4 at 3.21 Å) [cuboctahedron]", "Zr1": "6 Zr at 3.15 Å, 4 In at 3.17 Å and 2 Sc at 3.17 Å [cuboctahedron]", "Zr2": "7 Zr (4 at 3.14, 1 at 3.15 and 2 at 3.17 Å), 1 Sc at 3.16 Å and 4 In (2 at 3.16 and 2 at 3.18 Å) [cuboctahedron]", "Zr3": "6 Zr (4 at 3.14 and 2 at 3.15 Å), 4 In at 3.14 to 3.18 Å and 2 Sc at 3.21 Å [cuboctahedron]", "In": "2 Sc at 3.12 Å and 10 Zr at 3.14 to 3.18 Å [cuboctahedron]"}, "lowest_mixture_of_other_formulas": [{"formula": "Zr3In", "space_group": "Pm-3m", "share_of_atoms": 0.763, "formation_energy_eV_per_atom": -0.298, "structure_is_from": "the Materials Project"}, {"formula": "Sc2In", "space_group": "P6_3/mmc", "share_of_atoms": 0.178, "formation_energy_eV_per_atom": -0.477, "structure_is_from": "the Materials Project"}, {"formula": "ScZr8", "space_group": "P6/mmm", "share_of_atoms": 0.059, "formation_energy_eV_per_atom": -0.02, "structure_is_by_analogy": true}], "energy_above_that_mixture_meV_per_atom": 18}, "structure": {"cell": {"a": 6.335, "b": 12.621, "c": 4.463}, "sites": [["Sc", "2a", 0, 0, 0], ["Zr", "2c", 0, 0.5, 0], ["Zr", "4g", 0.0089, 0.2505, 0], ["Zr", "4h", 0.2418, 0.6284, 0.5], ["In", "4h", 0.2431, 0.8772, 0.5]], "relaxed_in": "r²SCAN", "before_relaxation": {"source": "a calculated one from the Alexandria database", "space_group": "Pbam", "cell": {"a": 6.339, "b": 12.637, "c": 4.471}, "sites": [["Sc", "2a", 0, 0, 0], ["Zr", "2c", 0, 0.5, 0], ["Zr", "4g", 0.0071, 0.2505, 0], ["Zr", "4h", 0.2432, 0.6278, 0.5], ["In", "4h", 0.2441, 0.8769, 0.5]]}}, "notes_on_the_results": {"notes": ["The relaxed crystal is itself among the listed phases, one from Alexandria.", "No lower state came from starting with parallel or opposed spins."]}, "run_times": {"relaxation_and_ground_state": ["The learned potential PET-MAD, first guess at the structure, which DFT may not use (16 atoms): 14 s on 4 vCPUs (AMD EPYC).", "r²SCAN single point, 4 runs (16 atoms): from 21 s (144 k-points, light settings) to 30 s (30 k-points, spin-polarised) on 4 vCPUs (AMD EPYC), summing to 1.7 min.", "r²SCAN single point, 18 runs: from 13 s (16 atoms, 120 k-points, spin-polarised, light settings) to 80 s (32 atoms, 84 k-points, spin-polarised, light settings) on 16 vCPUs (AMD EPYC), summing to 8.0 min.", "r²SCAN relaxation (16 atoms, 96 k-points, 5 steps): 17 s on 16 vCPUs (AMD EPYC).", "r²SCAN single point with band energies (16 atoms, 120 k-points, bands at 133 k-points): 19 s on 16 vCPUs (AMD EPYC).", "Together these used 2.4 vCPU-hours."]}}